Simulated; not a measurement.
{"formula": "Ag2AuGa", "space_group": "Pnma", "property": "Bader charges", "method": {"name": "r²SCAN, with Bader's analysis of the density", "program": "our DFT code", "known_error": "In our tests on over 100 crystals, our DFT code's and VASP's mean charges of an element differed by 0.01 e in the median, and by about 0.3 e at most, in perchlorates, where our DFT code's match a calculation with all the electrons."}, "notes": ["A Bader charge is not an oxidation state: in a salt it's usually smaller, and in an alloy it also counts how the atoms share the space.", "Our own script averages the atoms' charges, and gives any maximum of the density on a bond between two like atoms of a non-metal or metalloid to those atoms.", "Electrons between the atoms, as in an electride, count as an atom's unless the density has a maximum there.", "The values leave out spin–orbit coupling."], "structure": {"cell": {"a": 5.839, "b": 9.399, "c": 5.143}, "sites": [["Ag", "8d", 0.1242, 0.0161, 0.2504], ["Au", "4c", 0.3634, 0.25, 0.0164], ["Ga", "4c", 0.4009, 0.25, 0.5207]], "relaxed_in": "r²SCAN", "starting_structure": "a calculated one from the Alexandria database"}, "values": {"mean_charges_e": {"Ag": 0.04, "Au": -0.61, "Ga": 0.53}, "mean_basin_volumes_Å3": {"Ag": 17.4, "Au": 21.3, "Ga": 14.4}}, "ground_state": {"method": "r²SCAN", "program": "our DFT code", "energy_above_hull_meV_per_atom": 47, "magnetic_order": "none"}, "run_times": {"this_property": ["Our DFT code, r²SCAN single point with Bader charges (16 atoms, 336 k-points): 26 s on 16 vCPUs (Intel Xeon)."]}}